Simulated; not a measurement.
{"formula": "Ca3Mg2Ni13", "space_group": "R-3m", "property": "relaxed structure and formation energy", "method": {"name": "r²SCAN", "program": "dft", "known_error": "On magnetic metals in our tests, it missed measured formation enthalpies by 0.08 eV per atom and volumes by 2% on average. Its competing phases and elements may have used any of our builds. Put on one zero, their energies agreed within 0.13 meV per atom in nine of ten, but about one magnetic run in fifty ended in another state."}, "notes": ["A learned potential took the relaxation's first steps, and DFT finished it. No distortion of lower symmetry was looked for, except any that an order of spins or orbitals brings, so the crystal may be unstable against one.", "The hull is built from a list of measured and predicted phases of these elements, in the same method. Most of those were relaxed by a learned potential and then loosely by DFT, which in a few left the potential's cell as it was.", "In our tests the cohesive energies of 22 transition metals missed by 0.4 eV per atom on average, and a compound carries its elements' errors in proportion.", "The states at the Fermi level are averaged over about 0.1 eV.", "A label such as Ca1 counts that element's sites, in the structure's order.", "The formation energy is relative to fcc Ca, hcp Mg and ferromagnetic fcc Ni.", "Our list of phases has no other structure of this formula, so none was compared.", "The relaxed crystal is itself among the listed phases, one from the Materials Project.", "r²SCAN can give a metal moments that are too large, or that the real one lacks, and can choose the wrong order."], "structure": {"cell": {"a": 4.893, "c": 35.835}, "sites": [["Ca", "3a", 0, 0, 0], ["Ca", "6c", 0, 0, 0.4571], ["Mg", "6c", 0, 0, 0.0915], ["Ni", "6c", 0, 0, 0.2229], ["Ni", "6c", 0, 0, 0.3342], ["Ni", "9d", 0.5, 0, 0.5], ["Ni", "18h", 0.1654, 0.8346, 0.279]], "relaxed_in": "r²SCAN", "before_relaxation": {"source": "a calculated one from the Materials Project", "space_group": "R-3m", "cell": {"a": 4.924, "c": 35.921}, "sites": [["Ca", "3a", 0, 0, 0], ["Ca", "6c", 0, 0, 0.4574], ["Mg", "6c", 0, 0, 0.0927], ["Ni", "6c", 0, 0, 0.2226], ["Ni", "6c", 0, 0, 0.334], ["Ni", "9d", 0.5, 0, 0.5], ["Ni", "18h", 0.1657, 0.8343, 0.2786]]}}, "values": {"formation_energy_eV_per_atom": -0.113, "energy_above_hull_meV_per_atom": 19, "cohesive_energy_eV_per_atom": 4.01, "band_gap_eV": 0.0, "states_at_fermi_level_per_eV_per_atom": 0.71, "unenhanced_sommerfeld_coefficient_mJ_per_K2_per_mol_of_atoms": 1.68, "density_g_per_cm3": 6.25, "volume_Å3_per_atom": 13.76, "magnetic_order": "ferromagnetic", "kind_of_order_is_decided_in_this_method": true, "net_moment_μB_per_formula_unit": 4.72, "dimensions_of_bonding": 3, "is_polar": false, "nearest_neighbours_Å": {"Ni–Ni": 2.39, "Mg–Ni": 2.79, "Ca–Ni": 2.83}, "neighbours": {"Ca1": "18 Ni (6 at 2.83 and 12 at 3.13 Å) and 2 Mg at 3.28 Å", "Ca2": "12 Ni (6 at 2.87 and 6 at 2.89 Å), 3 Mg at 3.05 Å and 1 Ca at 3.07 Å", "Mg": "12 Ni (6 at 2.79, 3 at 2.91 and 3 at 3.04 Å) and 4 Ca (3 at 3.05 and 1 at 3.28 Å)", "Ni1": "6 Ni (3 at 2.45 and 3 at 2.46 Å), 3 Ca at 2.87 Å and 3 Mg at 2.91 Å [icosahedron]", "Ni2": "9 Ni (3 at 2.39, 3 at 2.42 and 3 at 2.83 Å) and 3 Ca at 2.83 Å", "Ni3": "6 Ni (4 at 2.45 and 2 at 2.46 Å), 4 Ca at 2.89 Å and 2 Mg at 3.04 Å [icosahedron]", "Ni4": "7 Ni at 2.39 to 2.47 Å, 2 Mg at 2.79 Å and 3 Ca (1 at 2.87 and 2 at 3.13 Å) [icosahedron]"}, "lowest_mixture_of_other_formulas": [{"formula": "CaNi3", "space_group": "R-3m", "share_of_atoms": 0.667, "formation_energy_eV_per_atom": -0.115, "structure_is_from": "the Materials Project"}, {"formula": "MgNi2", "space_group": "P6_3/mmc", "share_of_atoms": 0.333, "formation_energy_eV_per_atom": -0.167, "structure_is_from": "the Materials Project"}], "energy_above_that_mixture_meV_per_atom": 19}, "run_times": {"relaxation_and_ground_state": ["The learned potential PET-OMat, first guess at the structure, which DFT may not use (18 atoms): 10 s on 4 vCPUs (AMD EPYC).", "r²SCAN single point, 26 runs: from 16 s (18 atoms, 49 k-points, spin-polarised) to 12 min (36 atoms, 128 k-points, spin-polarised, light settings) on 4 vCPUs, summing to 62 min.", "r²SCAN single point (36 atoms, 128 k-points, spin-polarised, light settings): 2.1 min on 16 vCPUs (AMD EPYC).", "r²SCAN single point (36 atoms, 200 k-points, spin-polarised): 5 s on one H100 GPU.", "r²SCAN relaxation, 2 runs (spin-polarised): 33 s (18 atoms, 200 k-points, 4 steps) and 42 s (36 atoms, 100 k-points, 5 steps) on 16 vCPUs.", "r²SCAN single point with band energies (18 atoms, 400 k-points, bands at 104 k-points, spin-polarised): 31 s on 16 vCPUs (AMD EPYC).", "Together these used 5.1 vCPU-hours and 5 s of an H100."]}}